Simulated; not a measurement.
{"formula": "Y3Mg2Au3", "space_group": "P6_3/mcm", "property": "orbital make-up of the electronic states", "method": {"name": "r²SCAN, with Löwdin's projections of the states", "program": "our DFT code", "known_error": "In our tests on 61 crystals, our DFT code and VASP agreed within 0.05 eV on a centre and 1 point on a share nine times in ten, but another choice of orbitals often changes a share by 10 to 60% of itself, and typically moves a centre by 0.1 eV, or by 0.3 for an early metal's d and 0.7 for a metal's p."}, "notes": ["Our DFT code projects the states on free atoms' orbitals, made orthogonal by Löwdin's method, and our own script averages over energy, so counts and shares are approximate.", "A shell's centre is the mean energy of the middle 80% of its filled states, over all its element's atoms, and its marks are the means around their 10% and 90% points. Its count includes its share of the bonds, so a formally empty shell has one too.", "Energies are from the Fermi level, and states are counted down to −12 eV, or −17 for Y 4d. A shell may have gaps between its marks, so its centre is a mean and needn't be a level. Weight in a distant band can pull a mark far out, and the centre too.", "Densities of states are of both spins, and are converged to about 5%, except beside narrow peaks and in dips. Those at the Fermi level are averaged over about 0.1 eV, so beside a steep edge they take in its tail.", "The rest of the states lies in shells that aren't named, such as most elements' outer s, or in no orbital, as between the atoms. Most metals' empty p shells aren't projected on, so their neighbours' counts and shares take in part of that weight.", "The d shell of Y is wide enough to take in part of the neighbours' states, so its weight in the filled states and at the Fermi level can be too high.", "These states are calculated without spin–orbit coupling, which would split Au 5d."], "structure": {"cell": {"a": 8.6, "c": 5.789}, "sites": [["Y", "6g", 0.2727, 0, 0.25], ["Mg", "4d", "1/3", "2/3", 0], ["Au", "6g", 0.6132, 0, 0.25]], "relaxed_in": "r²SCAN", "starting_structure": "a calculated one from the Alexandria database"}, "values": {"filled_shells": {"Y 4d": {"electrons_per_atom": 2.2, "centre_eV": -2.14, "lower_mark_eV": -5.5, "upper_mark_eV": -0.2}, "Au 5d": {"electrons_per_atom": 9.6, "centre_eV": -5.17, "lower_mark_eV": -5.7, "upper_mark_eV": -4.6}}, "states_at_the_fermi_level_per_eV_per_atom": 0.66, "mean_states_per_eV_per_atom_in_ranges_from_the_fermi_level": {"−1.5 to 0 eV": 0.52, "−0.3 to 0 eV": 0.65, "0 to 0.3 eV": 0.81, "0 to 1.5 eV": 0.65}, "shares_at_the_fermi_level_percent": {"Y 4d": 64, "Au 5d": 3, "the rest": 33}, "states_at_the_fermi_level_per_eV_per_atom_of_its_element": {"Y 4d": 1.12, "Au 5d": 0.054}}, "ground_state": {"method": "r²SCAN", "program": "our DFT code", "energy_above_hull_meV_per_atom": 27, "magnetic_order": "none"}, "notes_on_the_results": {"notes": ["Within 1.5 eV of the Fermi level the density of states, per eV and atom and averaged over about 0.1 eV, is highest (1.09) at +1.20 eV. Within 1.5 eV of the Fermi level it is lowest (0.21) at +0.85 eV."]}, "run_times": {"this_property": ["Our DFT code, r²SCAN single point with density of states (16 atoms, 150 k-points, 972-point k-mesh for the density of states): 28 s on 16 vCPUs (AMD EPYC)."]}}